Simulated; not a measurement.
{"property": "how strain changes a point defect's energies", "host": "θ-phase CuAl2", "formula": "CuAl2", "defect": "a vacancy of Cu", "symbol": "v_Cu", "method": "Plane-wave PAW DFT, in a supercell of 96 sites with 6×6×6 k-points, Methfessel–Paxton smearing of 0.2 eV and the defect's own symmetry, at 0 K and without vibrations, dispersion or spin–orbit coupling. It started on that site and was rattled and relaxed, and no other site was searched. PBEsol relaxed the atoms to 0.005 eV/Å without strain, and to 0.01 at each strain of the series. r²SCAN and RPBE each moved the atoms again, without strain. Each method has its own lattice and elastic constants, and its cutoff's middle is 390 eV in PBEsol, 450 eV in r²SCAN and 390 eV in RPBE. Each relaxed cell was searched for lower electronic states of that symmetry. A strained one starts from the unstrained structure and magnetic order, so another form may come lower under strain. Dipoles come from the stress less the perfect supercell's, averaged over the defect's own symmetry.", "known_error": "On about 4×4×4 k-points the main method (PBEsol, or RPBE in Fe, Co and Ni) missed 63 measured volumes of solutes and vacancies in elemental metals by just over 25% of their mean size on average, with every clear sign right, which narrowly fails a mark that was set beforehand. It was worst in iron and for both vacancies that were checked, whose contractions came out about twice the measured ones. No compound was checked. The series' departures from straight lines depend on the k-mesh, and are unsure.", "definitions": "Strain and stress are positive in tension. The conventional cell's a lies along x and its b in the plane of x and y, and tensors are listed as xx, yy, zz, yz, xz and xy. The elastic dipole is minus the formation energy's slope in the strain, with the atoms' chemical potentials fixed. The relaxation volume is that energy's slope in the pressure, where 1 Å³ is 6.24 meV/GPa. It's the crystal's change of volume at a fixed number of sites. An atom's listed neighbours are only its nearest, and may leave out bonds that are over about a tenth longer. So these volumes and the series leave out the new site that a vacancy's atom may take elsewhere, which its formation volume and enthalpy would include. Under biaxial strain the crystal is a film on the named plane with a free face, and under uniaxial stress a bar along the named direction with free sides, both by linear elasticity.", "notes": ["In this host the slopes under biaxial strain or uniaxial stress may depend on the k-mesh. In three of eight repeats on a finer k-mesh in non-cubic metals, a single defect's slope under biaxial strain or uniaxial stress moved by 12 to 17%, while its volume held."], "host_crystal": {"space_group": "I4/mcm", "a_b_c_Å": {"PBEsol": [5.999, 5.999, 4.818], "r²SCAN": [6.001, 6.001, 4.8], "RPBE": [6.107, 6.107, 4.913]}, "volume_per_atom_Å3": {"PBEsol": 14.45, "r²SCAN": 14.4, "RPBE": 15.27}, "bulk_modulus_GPa": {"PBEsol": 109, "r²SCAN": 114, "RPBE": 94}, "elastic_constants_in_PBEsol_GPa": {"C11": 186, "C12": 78, "C13": 65, "C33": 194, "C44": 33, "C66": 54}}, "structure_in_PBEsol": {"point_group_within_0.04_Å": "422", "in_words": "A site of Cu, which in the perfect crystal has 10 neighbours at a mean 2.53 Å, is empty, with 2 Cu at 2.35 Å and 8 Al at 2.50 Å from its middle.", "nearest_atoms_Å": ["Cu 0.00 0.00 2.35", "Cu 0.00 0.00 -2.35", "Al 1.99 -0.94 1.18", "Al 1.99 0.94 -1.18", "Al 0.94 1.99 1.18", "Al -1.99 0.94 1.18", "Al -0.94 -1.99 1.18", "Al 0.94 -1.99 -1.18", "Al -0.94 1.99 -1.18", "Al -1.99 -0.94 -1.18"]}, "elastic_dipole_eV": {"PBEsol": [-3.9, -3.9, -3.9, 0.0, 0.0, 0.0], "r²SCAN": [-3.9, -3.9, -4.7, 0.0, 0.0, 0.0], "RPBE": [-3.6, -3.6, -4.1, 0.0, 0.0, 0.0]}, "relaxation_volume_Å3": {"PBEsol": -5.7, "r²SCAN": -5.9, "RPBE": -6.5}, "slopes_of_the_formation_energy": {"meV_per_%_of_biaxial_strain": {"(0 0 1)": {"PBEsol": 51, "r²SCAN": 47, "RPBE": 46}}, "meV_per_%_of_strain_under_uniaxial_stress": {"[1 0 0]": {"PBEsol": 17, "r²SCAN": 15, "RPBE": 15}}}, "agreement_of_the_methods": "Each of the defect's volumes and slopes has 3 methods. Of the 3 that aren't close to zero, they agree on every sign, and their range is a median 11% of the largest size.", "series_in_PBEsol": {"hydrostatic_pressure": {"volume_change_%": [-1.5, 0.0, 1.5], "pressure_GPa": [1.69, 0.0, -1.58], "defect": {"change_in_formation_energy_meV": [-62, 0, 55], "mean_distance_from_an_empty_site_of_Cu_to_its_neighbours_Å": [2.454, 2.469, 2.483]}}, "biaxial_strain_on_(0 0 1)": {"strain_%": [-2.0, -1.0, 0.0, 1.0, 2.0], "stress_GPa": [-4.53, -2.26, 0.0, 2.13, 4.16], "volume_change_per_unit_strain": 1.33, "defect": {"change_in_formation_energy_meV": [-144, -61, 0, 43, 67], "mean_distance_from_an_empty_site_of_Cu_to_its_neighbours_Å": [2.441, 2.455, 2.469, 2.482, 2.496]}}, "uniaxial_stress_along_[1 0 0]": {"strain_%": [-1.0, 0.0, 1.0], "stress_GPa": [-1.43, 0.0, 1.45], "volume_change_per_unit_strain": 0.44, "defect": {"change_in_formation_energy_meV": [-20, 0, 13], "mean_distance_from_an_empty_site_of_Cu_to_its_neighbours_Å": [2.464, 2.469, 2.473]}}}, "run_times": ["PBEsol relaxation, in the DFT code (95 atoms): 11 s on 32 vCPUs (AMD EPYC).", "PBEsol relaxation and search for lower states of the perfect supercell, in the DFT code (96 atoms): 37 s on 32 vCPUs (AMD EPYC).", "PBEsol relaxation and search for lower states, in the DFT code (95 atoms): 81 s on 32 vCPUs (AMD EPYC).", "PBEsol relaxations and searches for lower states under strain of the perfect supercell, in the DFT code, 3 runs (96 atoms): 70 to 139 s each on 32 vCPUs (AMD EPYC).", "PBEsol relaxations and searches for lower states under strain, in the DFT code, 3 runs (95 atoms): 168 to 314 s each on 32 vCPUs (AMD EPYC).", "r²SCAN relaxation and search for lower states of the perfect supercell, in the DFT code (96 atoms): 51 s on 32 vCPUs (AMD EPYC).", "r²SCAN relaxation and search for lower states, in the DFT code (95 atoms): 138 s on 32 vCPUs (AMD EPYC).", "RPBE relaxation and search for lower states of the perfect supercell, in the DFT code (96 atoms): 33 s on 32 vCPUs (AMD EPYC).", "RPBE relaxation and search for lower states, in the DFT code (95 atoms): 79 s on 32 vCPUs (AMD EPYC)."]}